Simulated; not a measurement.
{"title": "SnH₄(g) → SnH₃* + H*, at facing atoms of two dimer rows (bare Si and bare Si) on Si(001)-2×1", "sort": "dissociative adsorption", "process": "epitaxy on Si from the vapour, or its doping, pretreatment or contamination", "equation": "SnH₄(g) → SnH₃* + H*", "surface": "Si(001)-2×1: rows of dimers, eight to a cell. It is clean. The site is facing atoms of two dimer rows (Si and Si), which are bare. In the equation, * marks a group on the surface.", "molecules": ["stannane"], "series": [{"series": "dissociative adsorption, as the site changes (reaction: SnH₄(g) → SnH₃* + H*; crystal: Si; face: (001)-2×1; cover of the other sites: none)", "what_changes": "the site", "here": "at facing atoms of two dimer rows (bare Si and bare Si)"}, {"series": "dissociative adsorption, as the reaction changes (crystal: Si; face: (001)-2×1; cover of the other sites: none; at facing atoms of two dimer rows (bare Si and bare Si))", "what_changes": "the reaction", "here": "SnH₄(g) → SnH₃* + H*"}], "method": {"slab": "The slab has 7 atomic layers, and was built at the bulk's r²SCAN+rVV10 lattice constants. Its lowest two layers are held, as is the underside's ending of H. The top's reconstruction and cover were chosen, and weren't tested against others. For this record DFT relaxed all but the 64 held atoms of the slab's 144 (Si₁₁₂H₃₂), in a periodic cell of 15.37 by 15.37 Å at 90° (2.36 nm²) that is 27.5 Å high. Any DFT that went into making the slab beforehand, as for its lattice constants, was done in our DFT code, another plane-wave PAW code.", "dft": "Plane-wave PAW DFT in VASP 6.6.1, with a cutoff of 500 eV, the single k-point (0.25, 0.25), Gaussian smearing of 0.02 eV and a dipole correction. Each gas is one molecule in a box, at the same cutoff. The PAW datasets are VASP's H_GW, Si and Sn_d, whose projectors are applied in real space on slabs. Structures were converged on r²SCAN+rVV10's own forces, to 0.03 eV/Å unless a doubt says otherwise, by our optimiser, in which a learned potential only chooses the next point. Each energy is then a single point from a fresh start, with its total moment held at a whole number. Where a closed shell on a slab had orbitals that polarise easily, or a narrow gap, a start with opposed moments was tried too, and a triplet if that won, if the gap was narrow or, in r²SCAN+rVV10, if one atom had filled and empty levels close together. A molecule with a small gap was tried at other total moments. Other methods began from r²SCAN+rVV10's moments, and on a slab kept an open shell's total. The lowest state is given, and that search can miss a lower one. The values in HSE06-D3(BJ), rev-vdW-DF2 and RPBE are such single points on r²SCAN+rVV10's structures, and not those methods' own minima or saddles. RPBE has no dispersion term, so can put a state that dispersion binds, as it does a large adsorbed molecule, far too high. Short launches in RPBE start each run, seed its spins, and print the charges of r²SCAN+rVV10's orbitals, which they then hold still. Their energies and forces, of which VASP can warn, aren't used.", "search": "Paths were searched with the potential PET-MAD (PET-MAD-S 1.6, learned from r²SCAN without spin), with D3(BJ) added. From 2 choices of reacting atoms it relaxed 112 poses with the bonds half made, tried to climb from 18 of them to saddles, and drove the bonds from 10 other starts, and found 13 paths, repeats included. A path, or another reaction altogether, may exist.", "zero_point_terms": "They are harmonic, from the vibrations of 13 atoms at and around the reacting bonds, with all the others held. Each is for r²SCAN+rVV10's own states, and needn't suit a method whose value is between others. DFT's are from central differences of 0.03 Å, which soften the turning of an X–H, so that a free H₂'s or HF's reads up to about 200i cm⁻¹. "}, "known_errors": ["This sort of step missed our check against measurements. Against 3 measured activation energies of hydrides' and HCl's sticking on Si(001) and Ge(001), with zero-point terms added and the lowest of our mechanisms for each, r²SCAN+rVV10 was off by 0.33 eV on average (98% of their mean size), and too low in each. On the same structures the error was 0.26 eV (77%) in HSE06-D3(BJ), 0.21 eV (62%) in rev-vdW-DF2, 0.19 eV (57%) in RPBE. An apparent activation energy of sticking is only a rough measure of the saddle's energy from the gas. These checks, and any counts of repeated searches, are from calculations in our DFT code, another code. On our DFT code's structures for 81 cases, VASP's barriers and energies differed from that code's by a mean 0.016 eV in r²SCAN+rVV10 (1.4% of their mean size), by 0.009 eV or less in HSE06-D3(BJ) and RPBE (under 1%), and by 0.031 eV in rev-vdW-DF2 (3%). In the 38 quickest of 64 cases that were repeated whole, r²SCAN+rVV10's values differed by a median 0.013 eV (1%). But three of those searches ended with another path or site, and had values up to fourfold, or 1.5 eV, apart.", "In 94 random steps of this kind, a second search with two to four times the tries found a path more than 0.1 eV lower, or one with no barrier, in 6, where barriers averaged 1.0 eV. Six slower ones hadn't ended, and neither search can find a mechanism that wasn't among its routes.", "In our DFT code, a finer k-mesh moved barriers and reaction energies by under 0.01 eV on average (under 1%), and by 0.17 eV at most.", "Energies are electronic ones, extrapolated to no smearing, with no zero-point, thermal or entropy terms and no spin–orbit coupling. They hold for this slab and coverage, and the slab's size wasn't varied for this case."], "doubts": ["Some of these results are doubtful; see the notes after them."], "reacting_bonds": {"where_the_product's_search_began": "SnH₃ goes to a surface Si atom and H to the other", "bonds_to_form": ["Sn145–Si10", "H146–Si11"], "bonds_to_break": ["Sn145–H146"]}, "outcome": "No path for this step was found, so the barrier is unknown. One search ended thus: “The search hadn't ended after 428 DFT calculations.” The product is the lowest that a separate search with the potential found, relaxed by DFT.", "values": [{"quantity": "barrier", "definition": "No path was found.", "eV": null}, {"quantity": "adsorption energy", "definition": "The energy of the adsorbed complex less that of the reactants apart. It's negative where the gas binds, before it reacts. Only places near the reacting sites were searched.", "eV": {"r²SCAN+rVV10": -0.75, "HSE06-D3(BJ)": -0.88, "rev-vdW-DF2": -0.7, "RPBE": -0.08}, "agreement": "The slab's 3 methods with dispersion agree on the sign, and span 0.18 eV, or 24% of r²SCAN+rVV10's value. RPBE, without dispersion, has the same sign as r²SCAN+rVV10.", "zero_point_term_to_add_eV": {"r²SCAN+rVV10": 0.03}}, {"quantity": "reaction energy", "definition": "The energy of the surface after the step less that of the reactants apart. It's negative where the step releases energy. The surface after is the lowest of 2 relaxed forms.", "eV": {"r²SCAN+rVV10": -2.41, "HSE06-D3(BJ)": -2.44, "rev-vdW-DF2": -1.96, "RPBE": -1.52}, "agreement": "The slab's 3 methods with dispersion agree on the sign, and span 0.48 eV, or 20% of r²SCAN+rVV10's value. RPBE, without dispersion, has the same sign as r²SCAN+rVV10.", "zero_point_term_to_add_eV": {"r²SCAN+rVV10": 0.08}}], "notes": ["HSE06-D3(BJ)'s exact exchange is on VASP's coarser grid (PRECFOCK = Fast). "], "states": {"about": "All of these are r²SCAN+rVV10's, unless a key names another method. An atom's number is its place in the cell, and a bonded neighbour is any atom within about 1.3 times the sum of the covalent radii, which at a saddle can be a mere contact. Energies count from the surface before the step, with any arriving gas far away. Stiff vibrations are the harmonic ones above 1300 cm⁻¹, of the atoms around the reacting bonds alone. An atom's moment is that within its Voronoi cell. A slab's gap and edges are those of the whole thin slab at its k-points, surface states and underside included, so they aren't the material's own. Those points omit Γ, so they can overstate even the slab's gap, and serve only to compare states. Where a molecule has no bound empty level, its LUMO is a state of its box. The dipole is the whole cell's, and is positive where its positive end is on top. Bader's charges are left out where their basins were doubtful, and on a slab with covalent bonds between like atoms, where their signs can mislead. Hirshfeld's are on another scale, and are usually several times smaller. ", "in_order": [{"state": "the surface before the step", "is": "a minimum", "bonded_neighbours_Å": {"Si10": "Si22 2.33, Si26 2.33, Si9 2.34", "Si11": "Si12 2.34, Si23 2.39, Si27 2.39"}, "hirshfeld_charges_e": {"Si10": 0.1, "Si11": -0.08}, "gap_eV": {"r²SCAN+rVV10": 0.58, "HSE06-D3(BJ)": 0.94}, "band_edges_from_the_vacuum_eV": {"r²SCAN+rVV10": {"highest_filled": -5.35, "lowest_empty": -4.77}, "HSE06-D3(BJ)": {"highest_filled": -5.5, "lowest_empty": -4.56}}, "dipole_e_Å": -0.33}, {"state": "the arriving gas", "is": "a molecule of SnH₄", "lengths_Å": {"Sn145–H146": 1.71}, "stiff_vibrations_per_cm": [1944, 1949, 1950, 1950], "bonded_neighbours_Å": {"Sn145": "H149 1.70, H147 1.70, H146 1.71, H148 1.71", "H146": "Sn145 1.71"}, "hirshfeld_charges_e": {"Sn145": 0.37, "H146": -0.09}, "homo_lumo_gap_eV": {"r²SCAN+rVV10": 7.85, "HSE06-D3(BJ)": 8.1}}, {"state": "the adsorbed complex", "is": "a minimum off the path, the lowest that was found with the gas whole, which may lie at another site", "energy_eV": -0.75, "lengths_Å": {"Sn145–H146": 1.83, "H146–Si11": 1.71, "Sn145–Si11": 3.23}, "stiff_vibrations_per_cm": [1571, 1932, 1965, 1965], "bonded_neighbours_Å": {"Si11": "H146 1.71, Si23 2.35, Si27 2.35, Si12 2.42", "Sn145": "H149 1.70, H148 1.70, H147 1.70, H146 1.83", "H146": "Si11 1.71, Sn145 1.83"}, "hirshfeld_charges_e": {"Si11": 0.07, "Sn145": 0.47, "H146": -0.07}, "gap_eV": {"r²SCAN+rVV10": 0.64, "HSE06-D3(BJ)": 1.0}, "dipole_e_Å": 0.1}, {"state": "the surface after the step", "is": "a minimum", "energy_eV": -2.41, "lengths_Å": {"Sn145–Si10": 2.58, "H146–Si11": 1.49, "Sn145–H146": 3.75}, "stiff_vibrations_per_cm": [1898, 1905, 1924, 2172], "bonded_neighbours_Å": {"Si10": "Si26 2.36, Si22 2.36, Si9 2.40, Sn145 2.58", "Si11": "H146 1.49, Si23 2.36, Si27 2.36, Si12 2.38", "Sn145": "H147 1.71, H149 1.71, H148 1.71, Si10 2.58", "H146": "Si11 1.49"}, "hirshfeld_charges_e": {"Si10": -0.02, "Si11": 0.07, "Sn145": 0.28, "H146": -0.07}, "moments_muB": {"cell": 0.0, "Si12": -0.65, "Si9": 0.63}, "gap_eV": {"r²SCAN+rVV10": 0.6, "HSE06-D3(BJ)": 0.94}, "band_edges_from_the_vacuum_eV": {"r²SCAN+rVV10": {"highest_filled": -5.18, "lowest_empty": -4.58}, "HSE06-D3(BJ)": {"highest_filled": -5.33, "lowest_empty": -4.39}}, "dipole_e_Å": -0.21}]}, "structures": {"about": "Positions in Å of the reacting groups and the atoms that hold them, with the vacuum along +z. The slab is periodic in its plane, so two bonded atoms may be printed a cell apart. The minima and saddles are r²SCAN+rVV10's.", "the surface before the step": "Si9 0.63 7.68 15.25; Si10 2.85 7.68 14.53; Si11 8.31 7.69 15.25; Si12 10.54 7.69 14.53; Si22 3.74 5.66 13.80; Si23 7.79 5.88 13.80; Si26 3.74 9.71 13.79; Si27 7.79 9.50 13.79", "the surface after the step": "Si9 0.84 7.69 14.94; Si10 3.23 7.69 14.96; Si11 8.48 7.69 15.00; Si12 10.86 7.69 14.90; Si22 3.73 5.71 13.78; Si23 7.79 5.80 13.75; Si26 3.73 9.67 13.78; Si27 7.79 9.57 13.75; Sn145 4.29 7.71 17.31; H146 7.92 7.69 16.38; H147 3.13 7.76 18.57; H148 5.31 9.08 17.44; H149 5.26 6.31 17.50"}, "notes_on_the_results": {"doubts": ["A further relaxation, which began with an unpaired electron on each lone dangling bond, lowered the surface after the step by 0.32 eV in r²SCAN+rVV10, and the values use that form. The way to it wasn't calculated, and any other state with two such bonds may be too high by about as much."]}, "run_times": ["relaxations with the learned potential PET-MAD and D3(BJ) (144 atoms): 48 s on 8 vCPUs (AMD EPYC).", "r²SCAN+rVV10 relaxation in VASP, with the learned potential PET-MAD choosing the steps, 10 runs (144 to 151 atoms): 600 to 2,399 s each on 32 vCPUs (AMD EPYC, Intel Xeon).", "r²SCAN+rVV10 single point in VASP, after a rough start in RPBE, 9 runs (144 to 149 atoms): 917 to 4,411 s each on 32 vCPUs (AMD EPYC, Intel Xeon).", "search for the step's paths with the learned potential PET-MAD and D3(BJ) (149 atoms): 2,204 s on 16 vCPUs (AMD EPYC).", "r²SCAN+rVV10 relaxation of a molecule in VASP, with the learned potential PET-MAD choosing the steps (5 atoms): 174 s on 8 vCPUs (AMD EPYC).", "r²SCAN+rVV10 single point of a molecule in VASP, after a rough start in RPBE (5 atoms): 92 s on 8 vCPUs (Intel Xeon).", "r²SCAN+rVV10 search for saddles and their ends in VASP, with the learned potential PET-MAD choosing the steps (149 atoms): 87,203 s on 32 vCPUs (Intel Xeon).", "search for the lowest product with the learned potential PET-MAD and D3(BJ) (149 atoms): 371 s on 16 vCPUs (AMD EPYC).", "rev-vdW-DF2 single point of a molecule in VASP, after a rough start in RPBE (5 atoms): 51 s on 8 vCPUs (AMD EPYC).", "RPBE single point of a molecule in VASP, after a rough start in RPBE (5 atoms): 27 s on 8 vCPUs (AMD EPYC).", "HSE06-D3(BJ) single point of a molecule in VASP, after a rough start in RPBE (5 atoms): 37 s on 8 vCPUs (Intel Xeon).", "rev-vdW-DF2 single point in VASP, after a rough start in RPBE, 2 runs (144 to 149 atoms): 471 to 630 s each on 16 vCPUs (AMD EPYC, Intel Xeon).", "RPBE single point in VASP, after a rough start in RPBE, 2 runs (144 to 149 atoms): 250 to 668 s each on 16 vCPUs (AMD EPYC).", "HSE06-D3(BJ) single point in VASP, after a rough start in RPBE, 3 runs (144 to 149 atoms): 1,427 to 3,348 s each on 32 vCPUs (AMD EPYC).", "rev-vdW-DF2 single point in VASP, after a rough start in RPBE (149 atoms): 845 s on 32 vCPUs (AMD EPYC).", "RPBE single point in VASP, after a rough start in RPBE (149 atoms): 684 s on 32 vCPUs (AMD EPYC).", "r²SCAN+rVV10 force constants by finite differences in VASP, 3 runs (144 to 149 atoms): 9,486 to 23,263 s each on 32 vCPUs (AMD EPYC, Intel Xeon).", "r²SCAN+rVV10 force constants by finite differences in VASP (5 atoms): 958 s on 8 vCPUs (AMD EPYC)."]}